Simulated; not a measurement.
{"formula": "Ca3Ta2O8", "space_group": "C2/c", "property": "Seebeck coefficient against doping and temperature", "of": {"carriers": "holes"}, "method": {"name": "Boltzmann equation at a constant relaxation time, on HSE06's bands with spin–orbit coupling, as our own script fitted them to its levels and r²SCAN's", "program": "The DFT code and BoltzTraP2 26.3.1", "known_error": "In our only tests with gaps over 1 eV in r²SCAN, on three oxides and TiCoSb, whose gaps reach 2.2 eV, it fell short of all 14 measured coefficients, typically by a third. Our checks add no k-points between the lines that a note describes, so a value can occasionally be off by several times what they show, above all where many bands cross near an edge, as in a supercell."}, "notes": ["Each mass is that of one parabolic band with as many holes and the same conductivity or Seebeck coefficient.", "While one sign of carrier conducts, the coefficient depends on how the relaxation time changes with energy, and not on its length. The second set of values has scattering in proportion to the density of states, which in doped crystals missed measurements by more, nearly always falling short, and sometimes had the wrong sign.", "The highest power factor is sought among the dopings of 10¹⁷ to 10²¹ per cm³ that give the coefficient the carriers' own sign, and leave the Fermi level within 0.5 eV of the gap.", "Doping only moves the Fermi level in the static crystal's bands, which is crude at 10²¹ per cm³. Phonon drag and polarons are left out, and whether the crystal can be so doped or so heated isn't calculated.", "The remaining notes are on the crystal's structure and ground state.", "In a wide-gap oxide of Ti, V, Nb, Ta, Mo or W, the gap in r²SCAN is typically 0 to 15% below the measured edge of absorption, by our tests."], "caution": "Some of these results are doubtful; see the notes after them.", "structure": {"cell": {"a": 9.974, "b": 8.774, "c": 9.088, "beta": 113.41}, "sites": [["Ca", "4e", 0, 0.2223, 0.25], ["Ca", "8f", 0.1695, 0.0663, 0.0018], ["Ta", "8f", 0.0764, 0.3576, 0.6214], ["O", "8f", 0.023, 0.4199, 0.1122], ["O", "8f", 0.0602, 0.1583, 0.5293], ["O", "8f", 0.1228, 0.3117, 0.8566], ["O", "8f", 0.2227, 0.0955, 0.3169]], "relaxed_in": "r²SCAN", "starting_structure": "a calculated one from the Alexandria database"}, "values": {"net_doping_per_cm3": [1e+18, 1e+19, 1e+20, 1e+21], "seebeck_coefficient_microvolt_per_K": {"300 K": [728, 530, 330, 124], "600 K": [756, 558, 359, 152], "900 K": [775, 576, 377, 173]}, "seebeck_coefficient_with_scattering_by_density_of_states_microvolt_per_K": {"300 K": [753, 555, 357, 152], "600 K": [773, 574, 375, 165], "900 K": [779, 580, 381, 172]}, "seebeck_coefficient_by_axis_microvolt_per_K": {"best conducting": {"300 K": [730, 531, 332, 125], "600 K": [756, 557, 358, 150], "900 K": [770, 572, 373, 167]}, "second": {"300 K": [661, null, null, null], "600 K": [null, null, null, null], "900 K": [null, null, null, 333]}, "third": {"300 K": [null, null, null, null], "600 K": [null, null, null, null], "900 K": [null, null, null, null]}}, "conductivity_over_relaxation_time_1e18_per_ohm_m_s": {"300 K": [0.0082, 0.082, 0.81, 7.6], "600 K": [0.0069, 0.069, 0.69, 6.4], "900 K": [0.0057, 0.056, 0.56, 5.1]}, "conductivity_over_relaxation_time_by_axis_1e18_per_ohm_m_s": {"best conducting": {"300 K": [0.024, 0.24, 2.4, 22], "600 K": [0.02, 0.2, 2.0, 19], "900 K": [0.016, 0.16, 1.6, 15]}, "second": {"300 K": [0.00047, null, null, null], "600 K": [null, null, null, null], "900 K": [null, null, null, 0.34]}, "third": {"300 K": [null, null, null, null], "600 K": [null, null, null, null], "900 K": [null, null, null, null]}}, "fermi_level_below_the_valence_band_top_eV": {"300 K": [-0.17, -0.11, -0.05, 0.03], "600 K": [-0.37, -0.25, -0.13, 0.01], "900 K": [-0.59, -0.41, -0.23, -0.03]}, "conductivity_mass_in_electron_masses": {"300 K": [3.5, 3.5, 3.5, 3.7], "600 K": [4.1, 4.1, 4.1, 4.4], "900 K": [5.0, 5.0, 5.0, 5.5]}, "seebeck_mass_in_electron_masses": {"300 K": [6.2, 6.1, 6.0, 4.7], "600 K": [3.8, 3.8, 3.8, 3.1], "900 K": [2.9, 2.9, 2.9, 2.5]}, "highest_power_factor_over_relaxation_time_1e10_W_per_m_K2_s": {"300 K": 14, "600 K": 16, "900 K": 16}, "doping_at_that_power_factor_per_cm3": {"300 K": 5e+20, "600 K": 6e+20, "900 K": 8e+20}, "seebeck_coefficient_at_that_power_factor_microvolt_per_K": {"300 K": 188, "600 K": 195, "900 K": 198}, "gap_of_these_bands_eV": 5.84}, "ground_state": {"method": "r²SCAN", "program": "dft", "energy_above_hull_meV_per_atom": 58, "magnetic_order": "none"}, "notes_on_the_results": {"notes": ["The bands are r²SCAN's, corrected by a fit to HSE06's own levels at 36 k-points. Near the edges the fit misses a point that is left out of it by about 3 meV, on average.", "The bands have a gap of 5.84 eV, against a gap of 4.68 eV in r²SCAN with spin–orbit coupling.", "Within 0.3 eV of their top, the valence bands have maxima at Γ (one valley) and at the zone-boundary point k = (1, 0, 0) (one valley, 0.23 eV lower). Here k is in the reciprocal axes of the conventional cell. Valleys with a barrier of under 15 meV between them count as one. Where two bands cross, the interpolation can make the crossing look like a valley.", "The sums count the calculated bands' states within 1.2 eV of the band edges, with BoltzTraP2's limit on the Fermi function's argument (fd._FD_XMAX) set to 60. For the second set, our script finds the mean squared velocity at each energy in bins of 0.005 meV, on up to eight randomly shifted k-meshes.", "BoltzTraP2 interpolated the bands from 1,098 k-points that symmetry leaves distinct, and misses further points near the edges by about 1 meV. The crystal's lattice planes lie up to 8.3 Å apart, so each k-point near a band edge was put on a line of 16 across the zone, at right angles to those planes. As a check, the sums were repeated with lines of half as many, and with a Fourier series that is smoother from one line to the next, each time with other random shifts. That changes the given tables of Seebeck coefficients and conductivities by 3% or less, with a coefficient's size taken as at least 86 μV/K and at most 500. The values along an axis are null wherever it conducts under 2% as well as the best, since the fit's errors of a few meV can exceed the bands' own dispersion along it.", "The values without an axis are for grains of all orientations side by side. In so low a symmetry the axes are the conductivity's principal ones, which are found anew at each doping and temperature. It can conduct under 5% as well along the second and along the third as it does at best, so the coefficient there is of little use.", "The remaining notes are on the crystal's structure and ground state.", "Another structure of this formula, one from the Materials Project in space group I4_1/a, lies 33 meV per atom below the crystal."]}, "run_times": {"this_property": ["r²SCAN+SOC single point with band energies, 5 runs (26 atoms, 32 k-points): from 16 s (bands at 4 k-points) to 2.5 min (bands at 66 k-points) on 16 vCPUs, summing to 6.4 min.", "Gaussian-process model of a hybrid's correction to the bands, 3 runs: 2 to 3 s each on 4 vCPUs (Intel Xeon), summing to 7 s.", "HSE06+SOC single point with band energies, 4 runs (26 atoms, 12 k-points, light settings): from 61 s (bands at 6 k-points) to 77 s (bands at 9 k-points) on 32 vCPUs (AMD EPYC), summing to 4.7 min.", "r²SCAN+SOC single point with band energies, 14 runs (26 atoms, 32 k-points): from 94 s to 5.3 min (both of those: bands at 70 k-points) on 16 vCPUs (Intel Xeon), summing to 43 min.", "BoltzTraP2, band interpolation and Boltzmann transport, 3 runs (26 atoms, 27 bands): from 70 s (554 irreducible k-points) to 77 s (1,098 irreducible k-points) on 4 vCPUs (Intel Xeon), summing to 3.6 min.", "BoltzTraP2, band interpolation and search for valleys (26 atoms, 27 bands, 134 irreducible k-points): 5 s on 4 vCPUs (Intel Xeon).", "Together these used 16 vCPU-hours."]}}